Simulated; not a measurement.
{"material": "amorphous AlLaO₃ on Ga₂AsSb", "family": "amorphous insulators on silicon, germanium and other cubic channels", "design": {"channel": "Ga2AsSb", "host": "La", "guest": "Al", "share": 0.5, "nitrogen": 0}, "what": "one periodic stack of amorphous AlLaO₃ and Ga₂AsSb(001), with two interfaces", "formula": "Al29Ga48La29As20O99Sb20", "method": "A stack is periodic, with two abrupt interfaces on Ga₂AsSb(001), and has no native oxide, interlayer, hydrogen or fixed charge. Both of the channel's faces end in Ga. The insulator has just enough extra anions to take the electrons of the faces' cut bonds. The channel is an unstrained, ordered cell of eight atoms, and not a random alloy. The insulator was melted and quenched between the faces by the learned potential PET-MAD, with every mass set to 25 u, under restraints that keep the channel whole, its back bonds free of anions, the anions apart and the film unpolarised. Then r²SCAN relaxed it for up to about eight steps at one k-point, with the channel's inner planes held, and lined up the two sides by the potentials at their atoms. The insulator's edges are medians over 6 cells of the glass alone, which PET-MAD quenched and r²SCAN relaxed. They are from PBE0 with 1/ε∞ of exact exchange, in one snapshot of PET-MAD's zero-point and 300 K vibrations. The channel's edges are HSE06's at r²SCAN's lattice, with the valence edge raised as spin–orbit coupling raises r²SCAN's. The code is our DFT code, but for the channel's lattice and spin–orbit shift and the glass's ε∞, which are VASP's.", "check_against_measurements": {"summary": "This method failed its check, against internal photoemission from one group on 12 channels and photoemission from seven groups on silicon. Between channels, a change in the insulator's conduction edge over the channel's valence edge was 0.68 eV off (root mean square), where 0.5 was allowed and predicting no change gives 0.70. A change of insulator was 0.69 eV off for electrons, against 0.64, and 0.87 for holes, against 0.92. Without silica, both were about twice as far off as predicting no change. Against internal photoemission, the conduction edges of insulators other than silica lay 0.5 eV too low on silicon, on average, and 0.5 eV too high on germanium. Barriers for holes were 0.7 eV too high on average, and Al₂O₃'s and HfO₂'s on silicon 0.9 to 2.3 eV too high. Nine of the alloy channels weren't compared, SiGe among them. The channel's gap, which the barrier for electrons subtracts, is unchecked, as are the density, the permittivity and the bonds.", "properties": {}}, "caveats": ["The potential feels no long-range field, and it sets where the ions near the interface end up, and so the interface's dipole. Melting eight pairs again in r²SCAN moved their mean barriers by up to 0.7 eV, and the standard errors leave that out.", "A stack has a gap if r²SCAN gives it over 0.3 eV at its one k-point. The others are averaged in, and the mean is unsound if they are the majority.", "By our own rule, a cell is partly crystallised if its cations' strongest Bragg peak is over half a perfect crystal's. Glassy ones have 0.15 to 0.4 of it, and some lie between.", "The hybrid's gaps of these glasses can miss those of real films by about 2 eV either way. Silica's is 9.9 eV against a measured 8.9 (Afanas'ev and Stesmans, 2000)."], "this_stack": {"electron_barrier_ev": 2.712, "hole_barrier_ev": 3.027, "r2scan_gap_at_one_k_point_ev": 0.843}, "mean_of_all_stacks": {"electron_barrier_ev": 2.768, "hole_barrier_ev": 2.972, "percent_with_a_gap": 90.0}, "partly_crystallised": false, "strongest_bragg_peak_of_the_cations": 0.243, "mean_atom_of_the_channel_faces": {"bonds_to_insulator_anions": 2.0, "bonds_to_insulator_cations": 0.125, "bonds_along_the_face": 0.0, "share_with_under_four_bonds": 0.0}, "largest_force_left_ev_angstrom": 0.334, "quench_ps": 14.1, "structure_from_learned_potential": {"lattice_angstrom": [[11.814, 0.0, 0.0], [0.0, 11.814, 0.0], [0.0, 0.0, 33.084]], "sites_fractional": [["Ga", 0.0286, 0.0344, 0.4515], ["Ga", 0.235, 0.2537, 0.4438], ["Ga", 0.017, 0.4686, 0.4508], ["Ga", 0.2903, 0.7961, 0.4425], ["Ga", 0.5071, 0.9815, 0.4355], ["Ga", 0.6563, 0.2037, 0.4585], ["Ga", 0.5224, 0.5004, 0.4459], ["Ga", 0.7224, 0.7342, 0.4427], ["As", 0.1222, 0.3704, 0.3978], ["Sb", 0.3722, 0.1263, 0.4011], ["As", 0.1306, 0.8888, 0.4048], ["Sb", 0.3724, 0.6189, 0.4046], ["As", 0.6188, 0.3595, 0.405], ["Sb", 0.8609, 0.133, 0.4117], ["As", 0.6295, 0.8651, 0.3951], ["Sb", 0.8819, 0.6138, 0.4079], ["Ga", 0.9971, 0.2426, 0.3588], ["Ga", 0.2397, 0.0017, 0.3563], ["Ga", 0.0092, 0.7497, 0.3609], ["Ga", 0.2388, 0.5012, 0.3568], ["Ga", 0.5057, 0.2478, 0.3564], ["Ga", 0.7481, 0.005, 0.3582], ["Ga", 0.5032, 0.7397, 0.3561], ["Ga", 0.7459, 0.5009, 0.3591], ["As", 0.125, 0.125, 0.3124], ["Sb", 0.375, 0.375, 0.3124], ["As", 0.125, 0.625, 0.3124], ["Sb", 0.375, 0.875, 0.3124], ["As", 0.625, 0.125, 0.3124], ["Sb", 0.875, 0.375, 0.3124], ["As", 0.625, 0.625, 0.3124], ["Sb", 0.875, 0.875, 0.3124], ["Ga", 0.0087, 0.0, 0.2678], ["Ga", 0.2413, 0.25, 0.2678], ["Ga", 0.0087, 0.5, 0.2678], ["Ga", 0.2413, 0.75, 0.2678], ["Ga", 0.5087, 0.0, 0.2678], ["Ga", 0.7413, 0.25, 0.2678], ["Ga", 0.5087, 0.5, 0.2678], ["Ga", 0.7413, 0.75, 0.2678], ["As", 0.125, 0.375, 0.2232], ["Sb", 0.375, 0.125, 0.2232], ["As", 0.125, 0.875, 0.2232], ["Sb", 0.375, 0.625, 0.2232], ["As", 0.625, 0.375, 0.2232], ["Sb", 0.875, 0.125, 0.2232], ["As", 0.625, 0.875, 0.2232], ["Sb", 0.875, 0.625, 0.2232], ["Ga", 0.0087, 0.25, 0.1785], ["Ga", 0.2413, 0.0, 0.1785], ["Ga", 0.0087, 0.75, 0.1785], ["Ga", 0.2413, 0.5, 0.1785], ["Ga", 0.5087, 0.25, 0.1785], ["Ga", 0.7413, 0.0, 0.1785], ["Ga", 0.5087, 0.75, 0.1785], ["Ga", 0.7413, 0.5, 0.1785], ["As", 0.125, 0.125, 0.1339], ["Sb", 0.375, 0.375, 0.1339], ["As", 0.125, 0.625, 0.1339], ["Sb", 0.375, 0.875, 0.1339], ["As", 0.625, 0.125, 0.1339], ["Sb", 0.875, 0.375, 0.1339], ["As", 0.625, 0.625, 0.1339], ["Sb", 0.875, 0.875, 0.1339], ["Ga", 0.0137, 0.9956, 0.0869], ["Ga", 0.24, 0.254, 0.092], ["Ga", 0.0005, 0.5073, 0.0902], ["Ga", 0.242, 0.7533, 0.0871], ["Ga", 0.5087, 0.9986, 0.09], ["Ga", 0.7505, 0.2443, 0.0874], ["Ga", 0.5127, 0.4975, 0.0893], ["Ga", 0.7425, 0.7512, 0.0893], ["As", 0.1176, 0.3753, 0.0514], ["Sb", 0.3795, 0.1345, 0.0473], ["As", 0.1376, 0.8838, 0.0372], ["Sb", 0.3752, 0.6201, 0.0448], ["As", 0.6434, 0.3874, 0.0435], ["Sb", 0.8776, 0.1103, 0.0401], ["As", 0.6221, 0.8715, 0.0449], ["Sb", 0.8863, 0.6455, 0.041], ["Ga", 0.0272, 0.239, 0.0046], ["Ga", 0.238, 0.0472, 0.9964], ["Ga", 0.0452, 0.7394, 0.9901], ["Ga", 0.214, 0.5074, 0.0065], ["Ga", 0.5485, 0.2274, 0.0097], ["Ga", 0.7311, 0.9851, 0.9959], ["Ga", 0.5185, 0.7363, 0.0009], ["Ga", 0.7339, 0.5485, 0.9963], ["O", 0.0679, 0.0887, 0.8004], ["Al", 0.8594, 0.6162, 0.6483], ["Al", 0.1653, 0.649, 0.5119], ["O", 0.358, 0.8699, 0.7631], ["La", 0.36, 0.9023, 0.8345], ["O", 0.038, 0.8635, 0.8485], ["O", 0.844, 0.2592, 0.7182], ["La", 0.4647, 0.4539, 0.9534], ["O", 0.3269, 0.804, 0.5793], ["Al", 0.8399, 0.1116, 0.6878], ["O", 0.3785, 0.5752, 0.9035], ["O", 0.1329, 0.1501, 0.9752], ["O", 0.62, 0.6223, 0.4568], ["Al", 0.8836, 0.4017, 0.9361], ["Al", 0.591, 0.4373, 0.8452], ["O", 0.0417, 0.6328, 0.6904], ["Al", 0.0316, 0.7762, 0.5929], ["O", 0.1974, 0.4788, 0.8712], ["O", 0.2289, 0.7181, 0.8293], ["La", 0.0862, 0.3396, 0.6403], ["O", 0.5504, 0.4783, 0.5008], ["O", 0.8808, 0.531, 0.7568], ["La", 0.5539, 0.6873, 0.8932], ["Al", 0.2856, 0.3902, 0.5247], ["O", 0.2475, 0.0614, 0.8617], ["La", 0.4363, 0.1493, 0.8947], ["O", 0.2648, 0.2229, 0.6173], ["La", 0.5547, 0.88, 0.7422], ["Al", 0.0203, 0.0211, 0.5458], ["O", 0.8234, 0.7393, 0.6764], ["Al", 0.6016, 0.1214, 0.8033], ["O", 0.5869, 0.4919, 0.8942], ["O", 0.2751, 0.4195, 0.9669], ["La", 0.4652, 0.6115, 0.6894], ["O", 0.0608, 0.1857, 0.8799], ["O", 0.9801, 0.97, 0.4983], ["O", 0.6455, 0.3296, 0.6823], ["La", 0.3795, 0.295, 0.7827], ["O", 0.747, 0.5547, 0.5443], ["O", 0.3554, 0.952, 0.6409], ["O", 0.0863, 0.7029, 0.552], ["Al", 0.2261, 0.8335, 0.7407], ["La", 0.716, 0.9403, 0.5226], ["Al", 0.6426, 0.6192, 0.512], ["O", 0.47, 0.7344, 0.8362], ["O", 0.6452, 0.1299, 0.8983], ["O", 0.2572, 0.2729, 0.7264], ["O", 0.0677, 0.4061, 0.718], ["O", 0.5844, 0.2061, 0.757], ["O", 0.6295, 0.3959, 0.5803], ["O", 0.9524, 0.44, 0.8903], ["O", 0.1418, 0.6191, 0.9764], ["Al", 0.3834, 0.8983, 0.9311], ["La", 0.0653, 0.4531, 0.8172], ["La", 0.9067, 0.9772, 0.7994], ["O", 0.8847, 0.9967, 0.6552], ["O", 0.3345, 0.0228, 0.9534], ["La", 0.9753, 0.8642, 0.7023], ["O", 0.4029, 0.8953, 0.4635], ["Al", 0.0551, 0.2536, 0.5125], ["O", 0.7507, 0.1105, 0.8124], ["La", 0.2619, 0.0991, 0.6791], ["La", 0.9417, 0.5427, 0.5462], ["O", 0.3, 0.6904, 0.6466], ["Al", 0.0886, 0.7559, 0.8166], ["O", 0.6594, 0.1281, 0.9871], ["O", 0.8846, 0.022, 0.8753], ["O", 0.9948, 0.3443, 0.9648], ["Al", 0.2368, 0.4259, 0.7239], ["O", 0.952, 0.3899, 0.5883], ["O", 0.7435, 0.917, 0.9477], ["O", 0.7872, 0.2906, 0.9308], ["O", 0.7193, 0.7588, 0.4997], ["O", 0.0604, 0.5871, 0.4827], ["Al", 0.2712, 0.8321, 0.6286], ["O", 0.603, 0.6174, 0.9765], ["La", 0.7012, 0.9486, 0.8829], ["La", 0.0684, 0.9754, 0.9005], ["O", 0.923, 0.0518, 0.7297], ["Al", 0.9707, 0.5178, 0.7152], ["O", 0.3606, 0.3319, 0.899], ["O", 0.744, 0.7387, 0.8641], ["O", 0.926, 0.3114, 0.8037], ["O", 0.9577, 0.909, 0.5783], ["O", 0.2654, 0.6939, 0.7233], ["O", 0.7226, 0.867, 0.6085], ["O", 0.1659, 0.0422, 0.558], ["La", 0.7596, 0.6717, 0.7866], ["O", 0.551, 0.175, 0.5955], ["O", 0.5392, 0.9844, 0.5491], ["O", 0.5937, 0.2373, 0.5158], ["O", 0.1217, 0.8235, 0.631], ["O", 0.2047, 0.277, 0.8161], ["O", 0.2663, 0.846, 0.9039], ["O", 0.7145, 0.6184, 0.6281], ["La", 0.8074, 0.2561, 0.5762], ["La", 0.5501, 0.998, 0.6309], ["La", 0.2021, 0.6688, 0.9041], ["O", 0.8703, 0.477, 0.6729], ["La", 0.8477, 0.218, 0.8632], ["O", 0.688, 0.0819, 0.6892], ["O", 0.0941, 0.8131, 0.7673], ["O", 0.0184, 0.7738, 0.9354], ["Al", 0.1509, 0.1539, 0.8376], ["O", 0.974, 0.1666, 0.5445], ["O", 0.9966, 0.6426, 0.8324], ["La", 0.3729, 0.6155, 0.5802], ["O", 0.2307, 0.4879, 0.6734], ["O", 0.0823, 0.1854, 0.6748], ["La", 0.1505, 0.3256, 0.92], ["O", 0.4064, 0.3773, 0.5572], ["O", 0.2449, 0.5329, 0.5322], ["O", 0.4541, 0.7854, 0.9539], ["O", 0.4685, 0.1589, 0.8264], ["O", 0.3116, 0.3519, 0.4755], ["Al", 0.2439, 0.1704, 0.5677], ["O", 0.5556, 0.6442, 0.5563], ["O", 0.2503, 0.7583, 0.4945], ["O", 0.6164, 0.0535, 0.4691], ["O", 0.5025, 0.5295, 0.6257], ["O", 0.3981, 0.4671, 0.7302], ["O", 0.6625, 0.5166, 0.808], ["Al", 0.5991, 0.1946, 0.7041], ["O", 0.5731, 0.9708, 0.8004], ["Al", 0.8401, 0.9605, 0.6078], ["O", 0.8261, 0.8347, 0.7607], ["O", 0.367, 0.1328, 0.5407], ["O", 0.8416, 0.2328, 0.6432], ["O", 0.9419, 0.6612, 0.6079], ["O", 0.4723, 0.1597, 0.6776], ["La", 0.7535, 0.3535, 0.7755], ["O", 0.5562, 0.692, 0.7486], ["Al", 0.7004, 0.7642, 0.6465], ["O", 0.1157, 0.1693, 0.4715], ["Al", 0.1926, 0.6333, 0.6809], ["Al", 0.3448, 0.4565, 0.8717], ["O", 0.7813, 0.0596, 0.5738], ["O", 0.1787, 0.2906, 0.5423], ["O", 0.8179, 0.5289, 0.9497], ["Al", 0.7951, 0.3393, 0.6766], ["O", 0.5735, 0.8056, 0.6693], ["O", 0.2181, 0.4859, 0.7738], ["La", 0.3296, 0.9291, 0.5298], ["La", 0.8935, 0.6555, 0.8948], ["Al", 0.5453, 0.3715, 0.5363], ["O", 0.4807, 0.941, 0.8927], ["La", 0.372, 0.6227, 0.7874], ["Al", 0.6372, 0.5488, 0.589], ["O", 0.537, 0.2713, 0.9536], ["O", 0.1782, 0.9323, 0.7053], ["La", 0.0411, 0.214, 0.7457], ["O", 0.9806, 0.373, 0.4947], ["La", 0.4697, 0.3218, 0.6297], ["Al", 0.5139, 0.1329, 0.5463], ["O", 0.4379, 0.4498, 0.8296], ["O", 0.661, 0.3092, 0.8362], ["Al", 0.6708, 0.2081, 0.9412]]}, "structure_after_r2scan": {"lattice_angstrom": [[11.814, 0.0, 0.0], [0.0, 11.814, 0.0], [0.0, 0.0, 33.084]], "sites_fractional": [["Ga", 0.0409, 0.0297, 0.452], ["Ga", 0.2347, 0.2568, 0.4419], ["Ga", 0.0122, 0.467, 0.4481], ["Ga", 0.2911, 0.7907, 0.4411], ["Ga", 0.5014, 0.9778, 0.4353], ["Ga", 0.6459, 0.1973, 0.4594], ["Ga", 0.519, 0.4959, 0.4435], ["Ga", 0.7221, 0.7307, 0.4395], ["As", 0.1208, 0.3702, 0.3959], ["Sb", 0.3713, 0.1261, 0.4012], ["As", 0.1332, 0.8869, 0.4034], ["Sb", 0.3728, 0.6172, 0.4029], ["As", 0.6181, 0.3513, 0.4051], ["Sb", 0.8618, 0.1262, 0.4155], ["As", 0.6267, 0.8652, 0.3944], ["Sb", 0.8817, 0.6134, 0.4058], ["Ga", 0.994, 0.2395, 0.3593], ["Ga", 0.2404, 0.0017, 0.3556], ["Ga", 0.0103, 0.7493, 0.3599], ["Ga", 0.2378, 0.5004, 0.3559], ["Ga", 0.5044, 0.2454, 0.3558], ["Ga", 0.7487, 0.0058, 0.3589], ["Ga", 0.5027, 0.7393, 0.3553], ["Ga", 0.7451, 0.5, 0.3585], ["As", 0.125, 0.125, 0.3124], ["Sb", 0.375, 0.375, 0.3124], ["As", 0.125, 0.625, 0.3124], ["Sb", 0.375, 0.875, 0.3124], ["As", 0.625, 0.125, 0.3124], ["Sb", 0.875, 0.375, 0.3124], ["As", 0.625, 0.625, 0.3124], ["Sb", 0.875, 0.875, 0.3124], ["Ga", 0.0087, 0.0, 0.2678], ["Ga", 0.2413, 0.25, 0.2678], ["Ga", 0.0087, 0.5, 0.2678], ["Ga", 0.2413, 0.75, 0.2678], ["Ga", 0.5087, 0.0, 0.2678], ["Ga", 0.7413, 0.25, 0.2678], ["Ga", 0.5087, 0.5, 0.2678], ["Ga", 0.7413, 0.75, 0.2678], ["As", 0.125, 0.375, 0.2232], ["Sb", 0.375, 0.125, 0.2232], ["As", 0.125, 0.875, 0.2232], ["Sb", 0.375, 0.625, 0.2232], ["As", 0.625, 0.375, 0.2232], ["Sb", 0.875, 0.125, 0.2232], ["As", 0.625, 0.875, 0.2232], ["Sb", 0.875, 0.625, 0.2232], ["Ga", 0.0087, 0.25, 0.1785], ["Ga", 0.2413, 0.0, 0.1785], ["Ga", 0.0087, 0.75, 0.1785], ["Ga", 0.2413, 0.5, 0.1785], ["Ga", 0.5087, 0.25, 0.1785], ["Ga", 0.7413, 0.0, 0.1785], ["Ga", 0.5087, 0.75, 0.1785], ["Ga", 0.7413, 0.5, 0.1785], ["As", 0.125, 0.125, 0.1339], ["Sb", 0.375, 0.375, 0.1339], ["As", 0.125, 0.625, 0.1339], ["Sb", 0.375, 0.875, 0.1339], ["As", 0.625, 0.125, 0.1339], ["Sb", 0.875, 0.375, 0.1339], ["As", 0.625, 0.625, 0.1339], ["Sb", 0.875, 0.875, 0.1339], ["Ga", 0.013, 0.9956, 0.0864], ["Ga", 0.24, 0.254, 0.0918], ["Ga", 0.9997, 0.5077, 0.0896], ["Ga", 0.2388, 0.7561, 0.0865], ["Ga", 0.5069, 0.9993, 0.0897], ["Ga", 0.7475, 0.2473, 0.088], ["Ga", 0.5082, 0.5016, 0.089], ["Ga", 0.7414, 0.7525, 0.0888], ["As", 0.1182, 0.3756, 0.0512], ["Sb", 0.3753, 0.1325, 0.0463], ["As", 0.1344, 0.8842, 0.0358], ["Sb", 0.3705, 0.6237, 0.0442], ["As", 0.6377, 0.3879, 0.0448], ["Sb", 0.8768, 0.116, 0.0418], ["As", 0.6177, 0.8717, 0.0451], ["Sb", 0.8829, 0.6446, 0.0405], ["Ga", 0.0264, 0.2401, 0.0047], ["Ga", 0.2361, 0.0498, 0.9936], ["Ga", 0.0407, 0.7358, 0.9887], ["Ga", 0.213, 0.5072, 0.0052], ["Ga", 0.5403, 0.2323, 0.0097], ["Ga", 0.7293, 0.9937, 0.0002], ["Ga", 0.5107, 0.7409, 0.9989], ["Ga", 0.7232, 0.5466, 0.9988], ["O", 0.0453, 0.0928, 0.7991], ["Al", 0.8574, 0.6228, 0.6479], ["Al", 0.1564, 0.6479, 0.5096], ["O", 0.3006, 0.8506, 0.7679], ["La", 0.3733, 0.9376, 0.8229], ["O", 0.0222, 0.86, 0.8473], ["O", 0.8242, 0.2608, 0.713], ["La", 0.4595, 0.4612, 0.9493], ["O", 0.3068, 0.8161, 0.5751], ["Al", 0.8167, 0.1159, 0.6838], ["O", 0.3621, 0.5774, 0.8999], ["O", 0.1267, 0.1492, 0.9743], ["O", 0.6218, 0.6147, 0.4526], ["Al", 0.8771, 0.4001, 0.9376], ["Al", 0.5774, 0.4458, 0.8408], ["O", 0.9943, 0.6297, 0.6812], ["Al", 0.0225, 0.7702, 0.5909], ["O", 0.1852, 0.4708, 0.8677], ["O", 0.1804, 0.6788, 0.8252], ["La", 0.0681, 0.3444, 0.6361], ["O", 0.5413, 0.4799, 0.499], ["O", 0.86, 0.5298, 0.753], ["La", 0.5293, 0.698, 0.8866], ["Al", 0.2753, 0.3928, 0.5229], ["O", 0.2338, 0.0664, 0.8565], ["La", 0.4311, 0.156, 0.8929], ["O", 0.2556, 0.2375, 0.6166], ["La", 0.6096, 0.8755, 0.7317], ["Al", 0.0221, 0.0229, 0.547], ["O", 0.803, 0.7522, 0.6706], ["Al", 0.5827, 0.1222, 0.7963], ["O", 0.5748, 0.5026, 0.8896], ["O", 0.2733, 0.4176, 0.9663], ["La", 0.4546, 0.6207, 0.6825], ["O", 0.0539, 0.1945, 0.8775], ["O", 0.0477, 0.958, 0.5004], ["O", 0.6226, 0.3291, 0.6785], ["La", 0.3583, 0.3109, 0.7752], ["O", 0.7399, 0.5445, 0.5398], ["O", 0.3326, 0.9488, 0.6429], ["O", 0.0784, 0.7046, 0.5491], ["Al", 0.1808, 0.836, 0.7382], ["La", 0.6719, 0.9157, 0.5271], ["Al", 0.6411, 0.6143, 0.5076], ["O", 0.4368, 0.745, 0.8324], ["O", 0.6363, 0.1341, 0.8988], ["O", 0.2357, 0.2791, 0.7188], ["O", 0.0501, 0.4119, 0.7179], ["O", 0.5678, 0.2206, 0.754], ["O", 0.6212, 0.3939, 0.5769], ["O", 0.9451, 0.4481, 0.8932], ["O", 0.1385, 0.6179, 0.9756], ["Al", 0.3743, 0.9017, 0.9266], ["La", 0.0634, 0.4618, 0.8112], ["La", 0.8901, 0.9798, 0.7995], ["O", 0.8579, 0.0002, 0.6508], ["O", 0.3289, 0.028, 0.9494], ["La", 0.9454, 0.8738, 0.7004], ["O", 0.3973, 0.8931, 0.4635], ["Al", 0.0479, 0.2535, 0.509], ["O", 0.7272, 0.1051, 0.8108], ["La", 0.2374, 0.1053, 0.6756], ["La", 0.9313, 0.5416, 0.5428], ["O", 0.3055, 0.6866, 0.6404], ["Al", 0.0552, 0.75, 0.8142], ["O", 0.6533, 0.1329, 0.9884], ["O", 0.8747, 0.0283, 0.8728], ["O", 0.9892, 0.3466, 0.9664], ["Al", 0.217, 0.4358, 0.7148], ["O", 0.9378, 0.3846, 0.5833], ["O", 0.7487, 0.9238, 0.9527], ["O", 0.7841, 0.2872, 0.9305], ["O", 0.7215, 0.7505, 0.4958], ["O", 0.0536, 0.5859, 0.4801], ["Al", 0.2653, 0.8257, 0.626], ["O", 0.5945, 0.6176, 0.9782], ["La", 0.6999, 0.9508, 0.8897], ["La", 0.0698, 0.9804, 0.896], ["O", 0.8941, 0.0528, 0.727], ["Al", 0.9452, 0.5129, 0.7108], ["O", 0.3543, 0.3351, 0.8959], ["O", 0.7276, 0.7437, 0.8662], ["O", 0.9113, 0.3179, 0.8005], ["O", 0.9615, 0.9104, 0.5797], ["O", 0.2112, 0.7054, 0.7136], ["O", 0.717, 0.8623, 0.5979], ["O", 0.1563, 0.0543, 0.5678], ["La", 0.7703, 0.6671, 0.7935], ["O", 0.5312, 0.1772, 0.593], ["O", 0.5045, 0.9839, 0.5509], ["O", 0.5775, 0.2354, 0.5135], ["O", 0.1165, 0.781, 0.6335], ["O", 0.1851, 0.2786, 0.8073], ["O", 0.2518, 0.8489, 0.9029], ["O", 0.7089, 0.6171, 0.6238], ["La", 0.7925, 0.2515, 0.5707], ["La", 0.5206, 0.0023, 0.6304], ["La", 0.187, 0.6719, 0.8992], ["O", 0.8474, 0.4727, 0.669], ["La", 0.8313, 0.2244, 0.8604], ["O", 0.665, 0.0798, 0.6886], ["O", 0.0477, 0.8108, 0.7651], ["O", 0.0074, 0.7661, 0.9344], ["Al", 0.1362, 0.1608, 0.8336], ["O", 0.9653, 0.1606, 0.5381], ["O", 0.9502, 0.6447, 0.8285], ["La", 0.3725, 0.6276, 0.5723], ["O", 0.1849, 0.4998, 0.6645], ["O", 0.0566, 0.1881, 0.6706], ["La", 0.1404, 0.3316, 0.9187], ["O", 0.3957, 0.3779, 0.5549], ["O", 0.2348, 0.5339, 0.5315], ["O", 0.4501, 0.793, 0.9513], ["O", 0.4556, 0.1563, 0.8236], ["O", 0.305, 0.3584, 0.4736], ["Al", 0.2347, 0.1818, 0.5679], ["O", 0.5594, 0.6549, 0.5516], ["O", 0.2497, 0.7496, 0.4925], ["O", 0.6061, 0.0486, 0.4704], ["O", 0.4956, 0.5345, 0.6177], ["O", 0.3751, 0.4661, 0.7136], ["O", 0.6455, 0.5268, 0.8032], ["Al", 0.5772, 0.1966, 0.7015], ["O", 0.5406, 0.9817, 0.7829], ["Al", 0.8302, 0.9606, 0.6019], ["O", 0.787, 0.8389, 0.7591], ["O", 0.347, 0.1392, 0.5364], ["O", 0.8105, 0.2286, 0.6384], ["O", 0.9255, 0.6628, 0.6028], ["O", 0.451, 0.1598, 0.6754], ["La", 0.7386, 0.3606, 0.7714], ["O", 0.5214, 0.7076, 0.74], ["Al", 0.6894, 0.7635, 0.6362], ["O", 0.1171, 0.1721, 0.469], ["Al", 0.1544, 0.6507, 0.6682], ["Al", 0.3337, 0.4583, 0.8677], ["O", 0.7752, 0.0526, 0.565], ["O", 0.1666, 0.2955, 0.5404], ["O", 0.804, 0.5224, 0.952], ["Al", 0.7712, 0.3395, 0.6713], ["O", 0.5654, 0.813, 0.659], ["O", 0.2179, 0.4829, 0.7674], ["La", 0.2883, 0.938, 0.5247], ["La", 0.8743, 0.6497, 0.8987], ["Al", 0.5337, 0.3711, 0.5341], ["O", 0.4756, 0.9424, 0.889], ["La", 0.3445, 0.6487, 0.7805], ["Al", 0.631, 0.5476, 0.5852], ["O", 0.5321, 0.2776, 0.954], ["O", 0.1397, 0.947, 0.7061], ["La", 0.022, 0.2169, 0.7424], ["O", 0.973, 0.3711, 0.4908], ["La", 0.4546, 0.3298, 0.6282], ["Al", 0.4925, 0.133, 0.5445], ["O", 0.4253, 0.4535, 0.8252], ["O", 0.6562, 0.3215, 0.8341], ["Al", 0.6644, 0.2108, 0.942]]}, "definitions": "The barrier for holes is the channel's valence edge less the insulator's, and that for electrons is the insulator's conduction edge less the channel's. By our own rule, the glass's valence edge passes over one filled level for every 20 anions, which in oxides usually puts it 0.2 to 0.7 eV under the highest, and with nitrogen can put it further. Its conduction edge passes over up to as many empty levels that are spread over fewer than ten atoms.", "run_times": ["r²SCAN and HSE06 on the channel's crystal in our DFT code (8 atoms): 91 s on 16 vCPUs (AMD EPYC).", "melt, quench and vibrations of the glass with PET-MAD, 6 runs (105 atoms): 854 to 948 s each on 4 vCPUs (Intel Xeon).", "r²SCAN relaxation of the glass in our DFT code, 6 runs (105 atoms): 147 to 746 s each on 16 vCPUs (AMD EPYC, Intel Xeon).", "levels of the glass in our DFT code, once with HSE06 and twice with dielectric-dependent PBE0, 6 runs (105 atoms): 318 to 396 s each on 16 vCPUs (AMD EPYC, Intel Xeon).", "melt and quench of the insulator on the channel with PET-MAD, 10 runs (245 atoms): 863 to 1,622 s each on 16 vCPUs (AMD EPYC, Intel Xeon).", "r²SCAN relaxation of the stack in our DFT code, 10 runs (245 atoms): 279 to 621 s each on 16 vCPUs (AMD EPYC, Intel Xeon)."]}